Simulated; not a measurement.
{"formula": "BaPdGa", "space_group": "P2_13", "property": "relaxed structure and formation energy", "method": {"name": "r²SCAN", "program": "dft", "known_error": "On alloys and other crystals with few anions or none in our tests, it missed measured formation enthalpies by 0.05 eV per atom and volumes by 1.5% on average. Its competing phases and elements may have used any of our builds. Put on one zero, their energies agreed within 0.13 meV per atom in nine of ten, but about one magnetic run in fifty ended in another state."}, "notes": ["A learned potential took the relaxation's first steps, and DFT finished it. No distortion of lower symmetry was looked for, except any that an order of spins or orbitals brings, so the crystal may be unstable against one.", "The hull is built from a list of measured and predicted phases of these elements, in the same method. Most of those were relaxed by a learned potential and then loosely by DFT, which in a few left the potential's cell as it was.", "In our tests the cohesive energies of 22 transition metals missed by 0.4 eV per atom on average, and a compound carries its elements' errors in proportion.", "The states at the Fermi level are averaged over about 0.1 eV.", "The formation energy is relative to bcc Ba, fcc Pd (ferromagnetic in r²SCAN, unlike the real metal; the moments lower that metal by about 10 meV per Pd atom) and α-Ga.", "Our list of phases has no other structure of this formula, so none was compared."], "values": {"formation_energy_eV_per_atom": -0.705, "energy_above_hull_meV_per_atom": 0, "cohesive_energy_eV_per_atom": 3.7, "band_gap_eV": 0.0, "states_at_fermi_level_per_eV_per_atom": 0.64, "unenhanced_sommerfeld_coefficient_mJ_per_K2_per_mol_of_atoms": 1.51, "density_g_per_cm3": 6.36, "volume_Å3_per_atom": 27.28, "magnetic_order": "none", "dimensions_of_bonding": 3, "is_polar": false, "nearest_neighbours_Å": {"Pd–Ga": 2.48, "Ba–Pd": 3.11}, "neighbours": {"Ba": "4 Pd (1 at 3.11 and 3 at 3.44 Å) and 7 Ga (1 at 3.65, 3 at 3.68 and 3 at 3.71 Å)", "Pd": "3 Ga at 2.48 Å and 4 Ba (1 at 3.11 and 3 at 3.44 Å)", "Ga": "3 Pd at 2.48 Å and 7 Ba (1 at 3.65, 3 at 3.68 and 3 at 3.71 Å)"}, "lowest_mixture_of_other_formulas": [{"formula": "Ba3Pd3Ga2", "space_group": "Pnma", "share_of_atoms": 0.667, "formation_energy_eV_per_atom": -0.67, "structure_is_from": "Alexandria"}, {"formula": "BaPd2Ga2", "space_group": "P2_1/c", "share_of_atoms": 0.208, "formation_energy_eV_per_atom": -0.739, "structure_is_by_analogy": true}, {"formula": "BaGa2", "space_group": "P6/mmm", "share_of_atoms": 0.125, "formation_energy_eV_per_atom": -0.577, "structure_is_from": "the Materials Project"}], "energy_above_that_mixture_meV_per_atom": -33}, "structure": {"cell": {"a": 6.892}, "sites": [["Ba", "4a", 0.0962, 0.0962, 0.0962], ["Pd", "4a", 0.8361, 0.8361, 0.8361], ["Ga", "4a", 0.4016, 0.4016, 0.4016]], "relaxed_in": "r²SCAN", "before_relaxation": {"source": "a calculated one from the Alexandria database", "space_group": "P2_13", "cell": {"a": 6.95}, "sites": [["Ba", "4a", 0.0988, 0.0988, 0.0988], ["Pd", "4a", 0.8338, 0.8338, 0.8338], ["Ga", "4a", 0.4027, 0.4027, 0.4027]]}}, "notes_on_the_results": {"notes": ["The relaxed crystal is itself among the listed phases, one from Alexandria.", "No lower state came from starting with parallel spins."]}, "run_times": {"relaxation_and_ground_state": ["The learned potential PET-MAD, first guess at the structure, which DFT may not use (12 atoms): 14 s on 4 vCPUs (AMD EPYC).", "r²SCAN single point, 5 runs (12 atoms): from 14 s (32 k-points, spin-polarised) to 26 s (250 k-points) on 4 vCPUs (Intel Xeon), summing to 1.8 min.", "r²SCAN relaxation (12 atoms, 128 k-points, 5 steps): 18 s on 4 vCPUs (AMD EPYC).", "r²SCAN single point with band energies (12 atoms, 128 k-points, bands at 58 k-points): 52 s on 4 vCPUs (AMD EPYC 7R32).", "Together these used 13 vCPU-minutes."]}}